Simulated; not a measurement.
{"formula": "SrLaFeTiO6", "space_group": "F-43m", "property": "electronic permittivity and Born charges", "method": {"name": "HSE06 perturbation theory, with the ions held, on the structure from r²SCAN+U (U = 2.5 eV on Fe and 1.4 eV on Ti), in its magnetic order and averaged over that order's domains", "program": "dft", "known_error": "In our tests of HSE06 on 15 magnetic insulators, beside four in which it gave no value or didn't finish, the electronic permittivity was typically 6% from the measured one, and no crystal's mean error was much over 10%, except in two compounds of Eu, whose values were 20 and 51% too high."}, "notes": ["The indices and the reflectance, at normal incidence, hold well below the gap and above the vibrations, and the polarisability is by Clausius and Mossotti's relation.", "Tensors have x along a and y in the plane of a and b, and a Born tensor is that of the atom at its site's listed position, with a row for each direction of the field.", "The remaining notes are on the crystal's structure and ground state.", "In our tests on oxides, the gap in r²SCAN with a U missed measured ones by 0.5 eV on average, and was about as often too wide as too narrow.", "r²SCAN+U can choose the wrong magnetic order, or give one to a crystal that really has none."], "caution": "Some of these results are doubtful; see the notes after them.", "values": {"electronic_permittivity": 5.1, "refractive_index": 2.26, "principal_refractive_indices": [2.257, 2.257, 2.257], "birefringence": 0.0, "reflectance_below_the_gap": 0.149, "electronic_polarisability_Å3_per_formula_unit": 16.6, "electronic_permittivity_tensor": [[5.1, 0, 0], [0, 5.1, 0], [0, 0, 5.1]], "born_charges_e": [{"site": "Sr", "mean": 2.55}, {"site": "La", "mean": 4.39}, {"site": "Fe", "mean": 4.53}, {"site": "Ti", "mean": 6.14}, {"site": "O", "mean": -2.93, "tensor": [[-4.47, 0, 0], [0, -2.17, -0.27], [0, -0.27, -2.17]]}]}, "structure": {"cell": {"a": 7.842}, "sites": [["Sr", "4a", 0, 0, 0], ["La", "4b", 0.5, 0.5, 0.5], ["Fe", "4c", 0.25, 0.25, 0.25], ["Ti", "4d", 0.75, 0.75, 0.75], ["O", "24g", 0.5029, 0.25, 0.25]], "relaxed_in": "r²SCAN+U (U = 2.5 eV on Fe and 1.4 eV on Ti)", "starting_structure": "a calculated one from the Materials Project"}, "ground_state": {"method": "r²SCAN+U", "program": "dft", "energy_above_hull_meV_per_atom": 43, "magnetic_order": "antiferromagnetic"}, "notes_on_the_results": {"notes": ["The structure's stability wasn't tested in HSE06. In r²SCAN+U a vibration at Γ is imaginary, at 185i cm⁻¹."]}, "run_times": {"this_property": ["HSE06 single point (20 atoms, 25 k-points, spin-polarised): 40 s on 16 vCPUs (AMD EPYC).", "HSE06 DFPT permittivity and Born charges with their ground state (20 atoms, 25 k-points, spin-polarised): 3.2 min on 32 vCPUs (AMD EPYC).", "Together these used 1.9 vCPU-hours."]}}